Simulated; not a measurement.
{"material": "amorphous Hf₅₃Ti₄₇ oxide", "family": "amorphous high-κ oxides", "design": {"base": "Hf", "second": "Ti", "second_percent": 47, "third": null, "third_percent": 0, "fourth": null, "fourth_percent": 0, "nitrogen": 0}, "nominal_atomic_percent": {"Hf": 17.67, "O": 66.67, "Ti": 15.67}, "method": "One cell of this glass, which learned potentials quenched from the melt and DFT then relaxed. One cell's values scatter about the glass's. Springs kept the hot anions from pairing. So fast a quench leaves more disorder than a real glass has, and the composition may really crystallise or unmix. VASP then calculated the cells in r²SCAN+rVV10 at one k-point, without spin. A cell counts as relaxed if no force is over 0.15 eV/Å. A learned potential proposes how the ions follow a strain or a field, and directions in which it slides are pinned. That can leave one cell's modulus a fifth too high. The moduli are Voigt's averages, an upper bound. Neighbours are counted within 1.32 times the cation's usual distance to its three nearest anions, and their means are over the cations. The mean bond length averages each kind of bond's median. The formation energy is from the elements' crystals and molecules, whose runs had their own cutoff and k-meshes, with no correction. The electrons' responses are plain r²SCAN's. The spectrum is of independent electrons on a finer mesh, with the empty bands raised by HSE06's shift. Tauc's line is fitted where α is 30,000 to 200,000 per cm, and no gap is given where it ends well below the cells' lowest transitions. The index is at 633 nm, from ε∞ in a finite field, with that spectrum's dispersion.", "check_against_measurements": {"summary": "Against measurements on dense films and bulk glasses of oxides and oxynitrides, this method's mean error, and its root-mean-square error in a change, were: density 1% low and 5% (45 cases); Young's modulus 18% low and 21% (29 cases); index 1% high and 3% (34 cases); dielectric constant κ 3% low and 37% (76 cases); Tauc gap 13% low and 23% (31 cases, and 1 with no value). Over amorphous materials of all sorts, they were 1% high and 2% for 50 bond lengths, and 1% high and 13% for 53 coordination numbers. No formation energy or thermal conductivity was compared.", "properties": {"density": {"bar": "met", "least_change_taken_as_resolved": "12%"}, "Young's modulus": {"bar": "missed, with an error in a change of 21% (23% among films), against a bar of 11% and 64% for predicting no change", "least_change_taken_as_resolved": "26%"}, "refractive index": {"bar": "missed, with an error in a change of 4.1% among films, against a bar of 3.5% and 19% for predicting no change", "least_change_taken_as_resolved": "7%"}, "dielectric constant κ": {"bar": "missed, with an error in a change of 37% (45% among films), against a bar of 15% and 90% for predicting no change", "least_change_taken_as_resolved": "57%"}, "Tauc gap": {"bar": "missed, with an error in a change of 23%, against a bar of 9% and 39% for predicting no change", "least_change_taken_as_resolved": "26%"}, "mean bond length": {"bar": "missed, with an error in a change of 2.7% among films, against a bar of 2% and 22% for predicting no change", "least_change_taken_as_resolved": "4%"}, "mean coordination number": {"bar": "missed, with an error in a change of 13% (15% among films), against a bar of 10% and 69% for predicting no change", "least_change_taken_as_resolved": "17%"}}}, "atoms_in_the_cell": {"Hf": 18, "O": 68, "Ti": 16}, "density_g_per_cm3": 7.001, "youngs_modulus_gpa": 138.788, "mean_coordination": 6.029, "mean_bond_length_angstrom": 2.028, "formation_energy_ev_per_atom": -3.528, "static_dielectric_constant": 22.725, "refractive_index": 2.241, "tauc_gap_ev": 4.16, "bulk_modulus_gpa": 128.191, "shear_modulus_gpa": 52.589, "electronic_dielectric_constant": 4.802, "hse06_gap_between_levels_at_gamma_ev": 4.316, "failures": [], "structure_from_the_learned_potential": {"cubic_cell_side_angstrom": 10.647, "positions_angstrom": {"Hf": [[9.125, 1.848, 3.851], [1.828, 2.731, 3.075], [5.046, 9.772, 9.026], [1.999, 7.224, 9.734], [3.767, 8.146, 6.52], [3.58, 0.143, 4.182], [8.22, 2.524, 8.855], [5.8, 2.426, 3.369], [9.151, 6.103, 10.043], [7.202, 7.99, 6.874], [0.664, 10.048, 5.12], [8.957, 7.119, 4.117], [1.977, 0.338, 7.883], [6.626, 9.447, 3.893], [9.715, 9.771, 9.659], [4.183, 4.893, 0.909], [3.921, 8.121, 2.358], [2.955, 3.574, 8.844]], "O": [[0.236, 9.648, 7.042], [3.171, 9.273, 8.368], [1.142, 3.172, 9.659], [9.345, 1.976, 10.602], [2.393, 7.081, 3.174], [9.329, 4.921, 1.073], [4.128, 3.045, 10.512], [0.124, 5.316, 5.912], [8.783, 8.053, 10.414], [7.921, 0.211, 3.099], [8.239, 8.285, 2.539], [7.513, 1.66, 7.031], [5.711, 4.063, 2.116], [6.099, 0.772, 9.224], [7.995, 5.497, 3.374], [5.836, 8.931, 2.056], [0.513, 6.371, 0.253], [1.217, 7.871, 5.429], [5.47, 5.367, 9.974], [3.775, 2.119, 3.37], [7.038, 2.588, 10.56], [2.188, 7.147, 7.656], [8.003, 2.878, 2.371], [2.384, 4.567, 1.929], [8.28, 10.238, 0.586], [9.652, 0.599, 5.344], [2.879, 5.417, 9.947], [7.339, 6.281, 0.722], [3.413, 6.277, 5.492], [5.967, 1.239, 1.632], [0.049, 6.016, 3.281], [1.959, 1.419, 1.336], [2.729, 10.058, 5.929], [2.111, 3.968, 7.038], [7.401, 2.497, 4.676], [7.706, 4.938, 6.046], [0.351, 3.3, 1.724], [5.372, 6.915, 7.22], [4.431, 8.783, 4.379], [1.095, 0.374, 9.783], [3.024, 9.997, 2.429], [9.644, 3.309, 6.928], [8.307, 9.276, 8.097], [10.207, 8.998, 3.784], [9.945, 0.996, 2.183], [0.488, 8.439, 9.093], [7.705, 6.414, 8.281], [0.245, 9.546, 0.969], [7.566, 9.779, 5.737], [6.006, 8.411, 10.026], [5.424, 9.294, 7.104], [10.358, 6.285, 8.319], [1.134, 1.575, 6.564], [5.538, 0.536, 4.297], [9.393, 0.816, 8.489], [8.986, 4.353, 9.007], [3.95, 0.149, 10.564], [2.242, 4.195, 4.582], [3.337, 1.662, 8.262], [9.241, 7.341, 6.187], [5.169, 3.587, 5.231], [7.067, 7.604, 4.801], [1.61, 0.831, 4.021], [2.855, 8.385, 0.481], [6.626, 3.676, 8.055], [4.761, 6.532, 1.708], [4.345, 4.572, 7.626], [0.087, 2.965, 4.278]], "Ti": [[0.517, 5.191, 1.681], [7.13, 8.117, 0.774], [3.619, 4.523, 5.922], [0.381, 7.684, 7.228], [9.55, 9.773, 2.164], [5.295, 1.65, 10.615], [1.641, 6.26, 4.507], [0.52, 2.107, 0.25], [9.292, 5.204, 7.105], [6.812, 3.392, 6.197], [2.292, 10.346, 0.685], [0.613, 3.315, 6.076], [5.973, 5.462, 8.353], [8.573, 0.174, 6.871], [7.972, 1.4, 1.166], [7.584, 4.766, 1.883]]}}, "structure_relaxed_by_dft": {"cubic_cell_side_angstrom": 10.631, "positions_angstrom": {"Hf": [[9.105, 1.85, 3.853], [1.816, 2.714, 3.058], [5.045, 9.77, 8.995], [2.006, 7.212, 9.709], [3.758, 8.14, 6.499], [3.578, 0.152, 4.179], [8.191, 2.514, 8.844], [5.777, 2.427, 3.375], [9.136, 6.091, 10.032], [7.196, 7.97, 6.864], [0.664, 10.048, 5.129], [8.941, 7.12, 4.103], [1.984, 0.331, 7.875], [6.609, 9.433, 3.889], [9.701, 9.755, 9.639], [4.172, 4.879, 0.916], [3.913, 8.107, 2.346], [2.975, 3.577, 8.826]], "O": [[0.248, 9.633, 7.057], [3.171, 9.235, 8.351], [1.153, 3.179, 9.629], [9.332, 1.969, 10.577], [2.376, 7.072, 3.156], [9.313, 4.921, 1.082], [4.116, 3.03, 10.506], [0.138, 5.313, 5.91], [8.785, 8.044, 10.417], [7.921, 0.214, 3.1], [8.231, 8.28, 2.537], [7.489, 1.658, 7.009], [5.699, 4.047, 2.111], [6.116, 0.775, 9.213], [7.975, 5.49, 3.374], [5.83, 8.93, 2.042], [0.522, 6.341, 0.235], [1.216, 7.873, 5.418], [5.457, 5.35, 9.962], [3.761, 2.111, 3.364], [7.026, 2.596, 10.561], [2.172, 7.124, 7.636], [8.003, 2.869, 2.364], [2.379, 4.554, 1.924], [8.285, 10.228, 0.589], [9.636, 0.608, 5.35], [2.888, 5.408, 9.928], [7.323, 6.276, 0.72], [3.396, 6.279, 5.494], [5.961, 1.233, 1.638], [0.031, 6.017, 3.29], [1.949, 1.414, 1.328], [2.727, 10.049, 5.93], [2.124, 3.949, 7.017], [7.391, 2.535, 4.666], [7.657, 4.942, 6.079], [0.352, 3.297, 1.705], [5.361, 6.916, 7.225], [4.426, 8.778, 4.366], [1.081, 0.374, 9.756], [3.042, 10.0, 2.413], [9.63, 3.306, 6.91], [8.309, 9.253, 8.084], [10.184, 9.001, 3.795], [9.939, 0.999, 2.19], [0.48, 8.405, 9.094], [7.704, 6.404, 8.283], [0.285, 9.542, 0.987], [7.564, 9.752, 5.723], [6.012, 8.408, 9.992], [5.422, 9.288, 7.072], [10.337, 6.273, 8.305], [1.136, 1.56, 6.544], [5.543, 0.542, 4.287], [9.363, 0.812, 8.467], [8.967, 4.341, 8.998], [3.943, 0.145, 10.53], [2.234, 4.201, 4.563], [3.351, 1.656, 8.246], [9.223, 7.313, 6.179], [5.138, 3.554, 5.226], [7.049, 7.586, 4.797], [1.606, 0.817, 4.005], [2.856, 8.368, 0.478], [6.605, 3.654, 8.064], [4.765, 6.514, 1.722], [4.351, 4.567, 7.602], [0.092, 2.954, 4.269]], "Ti": [[0.508, 5.191, 1.678], [7.119, 8.113, 0.773], [3.603, 4.518, 5.905], [0.376, 7.665, 7.219], [9.547, 9.766, 2.17], [5.277, 1.632, 10.607], [1.629, 6.254, 4.505], [0.519, 2.111, 0.228], [9.273, 5.198, 7.094], [6.774, 3.379, 6.198], [2.271, 10.318, 0.699], [0.616, 3.303, 6.06], [5.972, 5.457, 8.341], [8.556, 0.177, 6.856], [7.949, 1.405, 1.166], [7.562, 4.762, 1.88]]}}, "run_times": ["melt and quench on the learned potential PET-MAD-S 1.6 (with VASP's single points, to correct its pressure), 6 runs (102 atoms): 4,147 to 9,828 s each on 4 vCPUs (AMD EPYC, Intel Xeon).", "r²SCAN+rVV10 relaxation in VASP, 6 runs (102 atoms): 677 to 3,079 s each on 16 vCPUs (AMD EPYC, Intel Xeon).", "r²SCAN response to a field in VASP, 4 runs (102 atoms): 1,319 to 2,819 s each on 16 vCPUs (AMD EPYC).", "r²SCAN+rVV10 force constants in VASP, 4 runs (102 atoms): 748 to 1,099 s each on 16 vCPUs (AMD EPYC).", "r²SCAN+rVV10 elastic constants in VASP, 6 runs (102 atoms): 1,094 to 4,667 s each on 16 vCPUs (AMD EPYC, Intel Xeon).", "HSE06 levels in VASP, 4 runs (102 atoms): 202 to 392 s each on 16 vCPUs (AMD EPYC, Intel Xeon).", "r²SCAN optical spectrum in VASP, 4 runs (102 atoms): 551 to 1,059 s each on 16 vCPUs (AMD EPYC, Intel Xeon)."]}